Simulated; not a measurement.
{"formula": "CrCoPt2", "space_group": "P4/mmm", "property": "surface energy and work function", "of": {"face": "(1 0 0)", "terminations": ["CrPt, with CoPt at 1.94 Å beneath it as cut", "CoPt, with CrPt at 1.94 Å beneath it as cut"]}, "method": {"name": "r²SCAN on a slab", "program": "dft", "known_error": "In our r²SCAN tests on four faces of Fe and Ni, work functions were 0.25 to 1.0 eV too low, and Fe's mean surface energy matched measurement; other magnets' are untested."}, "notes": ["The slab was started in the crystal's magnetic order, and no other was tried at the face.", "The surface stress is rough: in our test on one face of a metal, it went from 0.8 to 1.9 N/m with the mesh and the thickness.", "The moments are sizes, for each element's outermost atoms, however deep those lie. Each is within a sphere whose radius is about 0.4 of its atom's shortest bond, so a change in that bond at the face changes the value by that alone.", "The cut breaks 13.9 Co–Pt (2.68 Å), 13.9 Cr–Co (2.74 Å), 13.9 Cr–Pt (2.68 Å) and 13.9 Pt–Pt (2.74 Å) bonds per nm², for the two new faces together.", "The slab's two sides differ, so its energy and stress are their means, and any pair of numbers is in the order of the terminations.", "The slab is bare and stoichiometric. A learned potential (PET-OMat) chose its cut and starting positions, from which r²SCAN relaxed it, with its middle held. A reconstruction may have been missed, and no other thickness was tried.", "The values leave out spin–orbit coupling.", "The remaining notes are on the crystal's structure and ground state.", "r²SCAN puts the magnetic metals Cr, Fe and Co too low in energy beside many of their compounds, so one that has been made can seem unstable, most of all where that element is among its competing phases.", "r²SCAN can give a metal moments that are too large, or that the real one lacks, and can choose the wrong order."], "structure": {"cell": {"a": 3.879, "c": 3.706}, "sites": [["Cr", "1a", 0, 0, 0], ["Co", "1c", 0.5, 0.5, 0], ["Pt", "2e", 0, 0.5, 0.5]], "relaxed_in": "r²SCAN", "starting_structure": "a calculated one from the Materials Project", "slab": {"atoms": 12, "thickness_A": 11.6, "surface_cell": {"a": 3.71, "b": 3.88, "gamma": 90.0}}}, "values": {"mean_surface_energy_J_per_m2": 2.23, "work_function_eV": [4.8, 4.8], "mean_tensile_surface_stress_averaged_over_directions_N_per_m": 1.9, "outer_atoms_move_out_from_slab_middle_A": [{"Cr": 0.04, "Pt": -0.07}, {"Co": 0.0, "Pt": -0.06}], "moment_within_spheres_of_topmost_atoms_μB": [{"Cr": 3.52, "Co": 2.06}, {"Cr": 3.15, "Co": 2.15}], "their_moment_within_spheres_in_the_crystal_μB": [{"Cr": 3.17, "Co": 2.02}, {"Cr": 3.17, "Co": 2.02}]}, "ground_state": {"method": "r²SCAN", "program": "dft", "energy_above_hull_meV_per_atom": 46, "magnetic_order": "ferrimagnetic"}, "run_times": {"this_property": ["The learned potential PET-OMat, first guess at the structure, which DFT may not use (4 atoms): 9 s on 4 vCPUs (Intel Xeon).", "The learned potential PET-OMat, screening and relaxations of candidate slabs, 3 runs (at most 96 atoms): from 20 s (1 face) to 1.7 min (13 faces) on 16 vCPUs, summing to 2.4 min.", "r²SCAN relaxation in a fixed cell (20 atoms, 49 k-points, spin-polarised, cell with vacuum, 5 steps): 4.5 min on 4 vCPUs (Intel Xeon Platinum 8488C).", "r²SCAN relaxation in a fixed cell, 2 runs (12 atoms, 100 k-points, spin-polarised, cell with vacuum): 32 s (4 steps) and 40 s (5 steps) on 16 vCPUs (Intel Xeon).", "r²SCAN single point (20 atoms, 121 k-points, spin-polarised, cell with vacuum): 5 s on one H100 GPU.", "r²SCAN single point, 3 runs (4 atoms, spin-polarised): from 66 s (3,528 k-points) to 96 s (3,570 k-points) on 4 vCPUs (Intel Xeon), summing to 4.1 min.", "r²SCAN single point, 2 runs (12 atoms, spin-polarised, cell with vacuum): 27 s (196 k-points) and 35 s (210 k-points) on 16 vCPUs.", "Together these used 1.8 vCPU-hours and 5 s of an H100.", "These runs were for 3 cuts of its faces together."]}}